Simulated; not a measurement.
{"title": "Selective deposition: Mo(cht)(CO)₃ [tricarbonyl(cycloheptatriene)molybdenum] on a layer of the inhibitor Hacac [acetylacetone (enol)] on amorphous Si₃N₄ with 4.3 NH₂ and 4.3 NH per nm²", "layer": {"each_molecule_binds_by": "Hacac + NH₂* → C₅H₇O₂* + NH₃", "molecules_in_the_full_cell": 4, "molecules_per_nm2": 3.4, "note": "The layer is taken as given here, whether or not it would form and last at a process's temperature."}, "notation": "A star marks what is bound to the surface, and an inhibitor's group is written as its formula in square brackets.", "series": [{"series": "Selective deposition: Mo(cht)(CO)₃ [tricarbonyl(cycloheptatriene)molybdenum] on a layer of Hacac [acetylacetone (enol)] on each surface", "what_changes": "the surface"}, {"series": "Selective deposition: each precursor on a layer of Hacac [acetylacetone (enol)] on amorphous Si₃N₄ with 4.3 NH₂ and 4.3 NH per nm²", "what_changes": "the precursor"}, {"series": "Selective deposition: Mo(cht)(CO)₃ [tricarbonyl(cycloheptatriene)molybdenum] on a layer of each inhibitor on amorphous Si₃N₄ with 4.3 NH₂ and 4.3 NH per nm²", "what_changes": "the inhibitor"}], "method": {"slab": "The slab was cut from a glass that learned NEP potentials quenched from the melt, and that r²SCAN+rVV10 relaxed to zero stress. Its lower part is held, and the cut bonds there are capped with H. The learned PET-MAD-S 1.6 annealed both the glass and the slab's top, and r²SCAN+rVV10 then chose among several forms. Learned potentials proposed the layer's packing. For this record DFT relaxed all but the 39 held atoms of the slab's 149 (Si₃₁C₂₀H₄₈N₄₂O₈), in a periodic cell of 10.73 by 10.87 Å at 87° (1.16 nm²) that is 30 Å high. Those atoms and that height are the full layer's.", "dft": "Plane-wave PAW DFT, with a cutoff of 540 eV (around which the plane waves fade out), the Γ point alone, Gaussian smearing of 0.01 eV and a dipole correction. Each gas is one molecule in a box, at the same cutoff. Structures were converged on r²SCAN+rVV10's own forces, to 0.05 eV/Å, or at worst 0.1, unless a doubt says otherwise, by our optimiser, in which a learned potential only chooses the next point. Each energy is then a single point with a search for lower electronic states, magnetic ones included. The values in HSE06-D3(BJ), optB88-vdW, rev-vdW-DF2 and ωB97M-V are such single points on r²SCAN+rVV10's structures, and not those methods' own minima or saddles.", "search": "The structures were proposed by the potential PET-MAD (PET-MAD-S 1.6, learned from r²SCAN without spin), with D3(BJ) added. For binding, the whole precursor was dropped on the layer from up to 32 starts, and the lowest were briefly annealed with the layer. A reaction's own start counts as bound too, unless the potential's way in to it has a hump that would hinder it. A lower start behind such a hump is noted, or listed as a reaction if it binds by over 1.8 eV. Each search's energies count from the lowest, in DFT, of a few forms of the layer alone, among them any lower one that it had itself made. These reactions were searched, unless a note says otherwise: the sort that is fastest on the clean face and up to two others, at the roomiest places that the layer leaves, and the likeliest of a few sorts of attack on the inhibitor. For each, the precursor was lowered into the layer from up to 32 starts, held with its bonds half made, and annealed. The lowest structures were climbed to saddles, or scanned along those bonds. Where the top was low, the precursor was also drawn back out by stages, to look for a higher point on its way in. DFT then converged the best path's top and its products, but didn't follow the path between them. A saddle has a negative curvature in DFT along the reacting bonds, and may have soft unstable motions besides. Where none was reached, the top is a structure that springs held, without the springs' energy, which can lie above or below the true saddle. Where the way in has a top too, the values are for the one whose free energy at 500 K is estimated to be higher, and each rate takes whichever is higher by its own method and temperature. One search or more was repeated with springs that keep the face's reacting atoms or the attacked inhibitor in place, as its first path had strayed. That can also bar a real path, such as one that pulls an atom out of the face. A second learned potential also annealed some of the best structures, and its structure is used where DFT found that clearly lower. A lower pose or path, or another reaction altogether, may exist.", "states": "All of these are r²SCAN+rVV10's, unless a key names another method. An atom's number is its place in the cell, and a bonded neighbour is any atom within about 1.3 times the sum of the covalent radii, which at a saddle can be a mere contact. Energies count from the surface before the step, with any arriving gas far away. A slab's gap and edges are those of the whole thin slab at its k-points, surface states and underside included, so they aren't the material's own. The dipole is the whole cell's, and is positive where its positive end is on top. The room above a site is the mean distance to the inhibitors' nearest heavy atom from points 1.5, 3 and 4.5 Å above it, each counted up to 6 Å. Positions are those of the precursor and the atoms that hold it, with the vacuum along +z.", "rates": "Rates are by transition-state theory, from each named method's energies on r²SCAN+rVV10's structures, with a value for each temperature. The spread is the range of the methods' logarithms. rev-vdW-DF2 and optB88-vdW are close kin, so their agreement shows little. Gases are ideal, with their translation, rigid rotation, symmetry number and spin. Calculated vibrations are r²SCAN+rVV10's harmonic ones, of the whole molecule and of the surface's light atoms that it engages. A small imaginary one counts as real, and any under 50 cm⁻¹ is raised to that. Estimated vibrations come from a rule of ours, which turns a gas's rigid motions into soft vibrations and is fitted to calculated ones, so their prefactors are only typical ones. On 919 calculated states, most of them outside that fit, it misses the free energy's thermal part by 12% on average (about 13-fold in a rate at 280 °C), and by far more with bulky ligands, so it's shifted to match a like calculated state where there is one. For a bulky precursor that is bonded or reacting on an insulator's layer, that shift instead comes from fits of ours to how tightly its structure is held, made on about 4,000 calculated states. With each face left out in turn, they miss those states' thermal part by 5% on average (about threefold in a rate at 250 °C). They're less sure in the most crowded states, and at a top that is no saddle. Every site is taken to cover 0.2 nm², to match the calculated one, to ignore its neighbours and to trap each molecule that strikes it while it's empty. Desorption follows from that by detailed balance. “At once” marks a constant over kT/h, about 10¹³ s⁻¹, where this theory fails and no spread is given. A reaction's rate is how fast an unreacted site is converted for good, if that were its only reaction. A product can fall back until its by-product leaves, or until a further step uses it up, which is assumed to take a second. Only the time that a site spends unreacted is counted, so a rate can exceed that step's. The rate includes the wait for a molecule, so it can't exceed the collisions, and methods that all reach that limit may still differ on the barrier. Tunnelling, other conformers and a weakly bound molecule's free gliding are left out, so the spread isn't the whole error. These are single steps on an ideal face, and not rates of growth."}, "known_errors": ["This method's transition states missed our check against measurements: r²SCAN+rVV10 put 18 of 19, mostly of small molecules on silicon and metals, lower against the gas than experiments do, and was off by 0.38 eV on average (76% of their mean size, or 3.7 decades in a rate at 250 °C), and rev-vdW-DF2 by 0.30 eV (59%). A second check judged r²SCAN+rVV10's mean errors by pass marks that we fixed beforehand. Its measurements are mostly of small molecules, and its desorptions mostly of weakly bound ones, near 200 K. The 55 free-energy barriers to desorption from metals were 22% off, mostly too high, which passes, but is no better than guessing one value for all (rev-vdW-DF2 was 30% off, mostly too low, and misses). Without Au and Ag r²SCAN+rVV10's error is 32%, which would miss. The 31 on bare oxides and graphite were 18% off, which passes (rev-vdW-DF2 was 29% off, and misses). The 20 prefactors of desorption were 1.5 decades off, mostly too high, which only just passes, but is no better than guessing one value for all. The 16 free-energy barriers to a first reaction on metals were 26% off, mostly too low, which misses (rev-vdW-DF2 was 26% off, mostly too low, and misses). The 14 free-energy barriers to a layer's decomposition on metals were 51% off, mostly too high, which misses, and is no better than guessing one value for all (rev-vdW-DF2 was 50% off, and misses). The worst was four times too high, in a perfect layer that left its fragments no free site, and 3 more layers gave no value. The 10 chances that a precursor reacts at a collision were 4.2 decades off, too high in 8, which misses, and is no better than guessing one value for all (rev-vdW-DF2 was 4.0 decades off, too high in 8, and misses). About half of those references are our estimates from the dose that saturates a face, whereas the calculation is for its best site. The 12 chances that H₂ or CH₄ reacts at a collision with a metal were 1.6 decades off, too high in 12, which passes (rev-vdW-DF2 was 1.0 decades off, too high in 10, and passes). The 43 full layers' densities were 27% off, which misses. On metals the outcome was right for 42 of 43 molecules that react on heating, and 18 of 27 that leave whole, which misses. Another 5 of its slowest cases hadn't ended. No rate was checked for a precursor of Mo, Ru or Hf, on a native oxide, or for any precursor on a layer.", "The layer is one packing in a small periodic cell, on an ideal slab, and a missing molecule repeats in every cell. A real layer has a range of gaps, and boundaries and dirt, and can spread aside to make room. A co-reactant can also change it, as by hydrolysing a silane's remaining ligands. So these numbers don't say whether a real film grows. No barrier in a layer has been checked against a measurement.", "Forty cases on layers were searched again, from another seed and with twice the effort. In r²SCAN+rVV10, 76 bound states moved by 0.06 eV on average (5% of the binding), and three were lower by 0.2 to 0.9 eV. 126 reactions' tops moved by 0.15 eV (13% of their mean distance from the gas's level): 12 were lower by 0.2 to 1.3 eV, and 14 higher by 0.2 to 1.0. So the fastest rate at 250 °C moved over a hundredfold on 17 of 75 faces. Both searches share their potentials and their rules for sites, and can miss the same path.", "Outside the rates, energies are electronic ones, extrapolated to no smearing, with no zero-point, thermal or entropy terms and no spin–orbit coupling. They hold for this slab and coverage, and the slab's size wasn't varied for this case.", "These are calculated steps on ideal slabs, and no forecast of whether or where a film grows, even where the methods agree. A rule that we built on such steps called 22 of 50 published cases of selective deposition rightly (44%), where always saying “no selectivity” gets 25.", "The Si₃N₄ slab isn't in its lowest form. The values here count from the slab as it was prepared, unless they say otherwise."], "doubts": ["This is one patch of 1.2 nm² of one glass, whose sites differ from each other and from other patches'. Its top has tetrahedra that share an edge, which may be unusually reactive."], "on_the_full_layer": {"doubts": ["Some of these results are doubtful; see the notes after them."], "the_layer_alone": {"room_above_the_roomiest_site_Å": 2.3, "gap_eV": {"r²SCAN+rVV10": 2.79, "HSE06-D3(BJ)": 3.81}, "band_edges_from_the_vacuum_eV": {"r²SCAN+rVV10": {"highest_filled": -5.1, "lowest_empty": -2.31}, "HSE06-D3(BJ)": {"highest_filled": -5.69, "lowest_empty": -1.87}}, "dipole_e_Å": 0.11}, "binding": {"value": {"quantity": "adsorption energy of the whole precursor, which is negative where it binds", "eV": {"r²SCAN+rVV10": -0.65, "HSE06-D3(BJ)": -0.65, "optB88-vdW": -0.81, "rev-vdW-DF2": -0.58, "ωB97M-V": -0.68}, "agreement": "The slab's 5 methods with dispersion agree on the sign, and span 0.23 eV, or 35% of r²SCAN+rVV10's value."}, "held_by": "no bond or hydrogen bond, going by distances", "shortest_distances_Å": {"its H to an inhibitor's O": 2.35}, "height_of_its_Mo_above_the_undisturbed_layer's_highest_heavy_atom_Å": 2.5, "bader_charge_of_the_bound_molecule_e": -0.02}, "reactions": [{"sort": "loss of its CO to the gas", "equation": "Mo(cht)(CO)₃ → Mo(cht)(CO)₂* + CO"}, {"sort": "an attack at a lone pair of the inhibitor's O", "equation": "[C₅H₇O₂]* + Mo(cht)(CO)₃ → [C₅H₇O₂]Mo(cht)(CO)₂* + CO", "outcome": "DFT converged a saddle. On the way in between the inhibitors, the potential found no hump that lay above both its own top of the reaction and a level 1.1 eV under the gas.", "doubts": ["Some of these results are doubtful; see the notes after them."], "values": [{"quantity": "energy of the saddle, from the layer and the gas apart", "eV": {"r²SCAN+rVV10": 0.74, "HSE06-D3(BJ)": 0.83, "optB88-vdW": 0.58, "rev-vdW-DF2": 0.8, "ωB97M-V": 0.86}, "agreement": "The slab's 5 methods with dispersion agree on the sign, and span 0.28 eV, or 38% of r²SCAN+rVV10's value."}, {"quantity": "barrier, from the bound precursor to the saddle", "eV": {"r²SCAN+rVV10": 1.4, "HSE06-D3(BJ)": 1.48, "optB88-vdW": 1.38, "rev-vdW-DF2": 1.37, "ωB97M-V": 1.54}, "agreement": "The slab's 5 methods with dispersion span 0.17 eV, or 12% of r²SCAN+rVV10's value."}, {"quantity": "reaction energy with all the products on the surface, from the layer and the gas apart", "eV": {"r²SCAN+rVV10": 0.43, "HSE06-D3(BJ)": 0.38, "optB88-vdW": 0.22, "rev-vdW-DF2": 0.48, "ωB97M-V": 0.24}, "agreement": "The slab's 5 methods with dispersion agree on the sign, and span 0.26 eV, or 60% of r²SCAN+rVV10's value."}, {"quantity": "reaction energy with its last product in the gas, from the layer and the gas apart", "eV": {"r²SCAN+rVV10": 0.59, "HSE06-D3(BJ)": 0.57, "optB88-vdW": 0.44, "rev-vdW-DF2": 0.64, "ωB97M-V": 0.41}, "agreement": "The slab's 5 methods with dispersion agree on the sign, and span 0.23 eV, or 39% of r²SCAN+rVV10's value."}], "states": [{"state": "the reaction's top", "energy_eV": 0.74, "lengths_Å": {"Mo150–O110": 2.29, "Mo150–C166": 2.45}, "height_of_its_Mo_above_the_undisturbed_layer's_highest_heavy_atom_Å": 2.2, "bonded_neighbours_Å": {"O110": "C109 1.25, Mo150 2.29", "Mo150": "9 C at 1.91 to 2.70, O110 2.29", "C166": "O167 1.15, Mo150 2.45"}, "bader_charges_e": {"O110": -1.21, "Mo150": 1.48, "C166": 1.0}, "gap_eV": {"r²SCAN+rVV10": 1.53, "HSE06-D3(BJ)": 2.22}, "dipole_e_Å": -0.31}, {"state": "the products on the surface", "energy_eV": 0.43, "lengths_Å": {"Mo150–O110": 2.15, "Mo150–C166": 5.54}, "height_of_its_Mo_above_the_undisturbed_layer's_highest_heavy_atom_Å": 2.1, "bonded_neighbours_Å": {"O110": "C109 1.25, Mo150 2.15", "Mo150": "8 C at 1.91 to 2.58, O110 2.15", "C166": "O167 1.13"}, "bader_charges_e": {"O110": -1.22, "Mo150": 1.43, "C166": 1.22}, "gap_eV": {"r²SCAN+rVV10": 1.56, "HSE06-D3(BJ)": 2.43}, "dipole_e_Å": -0.26}, {"state": "the surface without what leaves", "energy_eV": 0.59, "lengths_Å": {"Mo150–O110": 2.12}, "height_of_its_Mo_above_the_undisturbed_layer's_highest_heavy_atom_Å": 1.9, "bonded_neighbours_Å": {"O110": "C109 1.26, Mo150 2.12", "Mo150": "8 C at 1.93 to 2.52, O110 2.12"}, "bader_charges_e": {"O110": -1.22, "Mo150": 1.45}, "gap_eV": {"r²SCAN+rVV10": 1.48, "HSE06-D3(BJ)": 2.25}, "dipole_e_Å": -0.45}], "positions_Å": {"the reaction's top": "C109 -0.77 0.30 16.95; O110 -1.29 -0.18 17.98; Mo150 -0.95 0.18 20.22; C151 -3.58 -0.19 21.52; C152 -3.28 -1.15 20.41; C153 -2.22 -2.00 20.38; C154 -1.06 -2.04 21.23; C155 -0.63 -1.09 22.18; C156 -1.20 0.17 22.48; C157 -2.37 0.68 21.86; H158 -4.39 0.47 21.21; H159 -3.93 -0.72 22.41; H160 -4.01 -1.24 19.61; H161 -2.18 -2.71 19.56; H162 -0.39 -2.87 21.06; H163 0.32 -1.30 22.65; H164 -0.62 0.81 23.13; H165 -2.61 1.70 22.12; C166 1.03 -1.06 19.48; O167 2.03 -1.40 19.92; C168 0.54 1.36 20.44; O169 1.45 2.09 20.54; C170 -1.79 1.85 19.65; O171 -2.35 2.84 19.40"}, "notes_on_the_results": {"doubts": ["Its saddle wasn't followed down to the reactants and the products."]}}], "not_searched": ["The clean face's reaction N–H* + Mo(cht)(CO)₃ → N–Mo(CO)₃(cht·H)* wasn't searched here."], "rates": {"celsius": [150, 250, 350], "gas_pressure_Pa": 10, "log10_collisions_with_a_site_per_second": [4.2, 4.1, 4.1], "the_whole_molecule": {"vibrations": "estimated", "entropy_of_adsorption_J_per_mol_K_at_250_C_and_1_bar": -192, "desorption": {"log10_prefactor_per_second_at_250_C": 17.9, "arrhenius_activation_energy_eV_at_250_C": {"r²SCAN+rVV10": 0.54, "optB88-vdW": 0.69, "HSE06-D3(BJ)": 0.54, "ωB97M-V": 0.57}, "log10_rate_constant_per_second": {"r²SCAN+rVV10": [11.5, 12.7, "at once"], "rev-vdW-DF2": [12.4, "at once", "at once"], "optB88-vdW": [9.7, 11.3, 12.3], "HSE06-D3(BJ)": [11.5, 12.8, "at once"], "ωB97M-V": [11.2, 12.5, "at once"], "spread": [2.7, null, null]}}, "log10_share_of_sites_taken_if_it_did_not_react": {"r²SCAN+rVV10": [-7.3, -8.6, -9.4], "rev-vdW-DF2": [-8.2, -9.3, -10.1], "optB88-vdW": [-5.5, -7.1, -8.2], "HSE06-D3(BJ)": [-7.3, -8.6, -9.5], "ωB97M-V": [-7.0, -8.3, -9.2], "spread": [2.7, 2.2, 1.9]}}, "reactions": [{"equation": "Mo(cht)(CO)₃ → Mo(cht)(CO)₂* + CO"}, {"equation": "[C₅H₇O₂]* + Mo(cht)(CO)₃ → [C₅H₇O₂]Mo(cht)(CO)₂* + CO, where the inhibitor's group is in square brackets", "vibrations": "calculated and estimated", "over_its_transition_state_from_the_bound_molecule": {"log10_prefactor_per_second_at_250_C": 13.2, "arrhenius_activation_energy_eV_at_250_C": {"r²SCAN+rVV10": 1.36, "rev-vdW-DF2": 1.34, "optB88-vdW": 1.35, "HSE06-D3(BJ)": 1.44, "ωB97M-V": 1.51}, "log10_rate_constant_per_second": {"r²SCAN+rVV10": [-3.0, 0.1, 2.2], "rev-vdW-DF2": [-2.7, 0.4, 2.4], "optB88-vdW": [-2.8, 0.3, 2.4], "HSE06-D3(BJ)": [-4.0, -0.7, 1.6], "ωB97M-V": [-4.7, -1.3, 1.1], "spread": [2.0, 1.7, 1.3]}}, "log10_reverse_rate_constant_per_second": {"r²SCAN+rVV10": [9.4, 10.1, 10.5], "rev-vdW-DF2": [9.3, 10.0, 10.4], "optB88-vdW": [8.8, 9.6, 10.1], "HSE06-D3(BJ)": [7.7, 8.7, 9.3], "ωB97M-V": [5.7, 7.0, 8.0], "spread": [3.7, 3.1, 2.5]}, "desorption_of_its_by_product": "at once", "log10_chance_that_a_colliding_molecule_reacts_before_it_leaves": {"r²SCAN+rVV10": [-14.4, -12.6, -11.3], "rev-vdW-DF2": [-15.1, -13.1, -11.8], "optB88-vdW": [-12.5, -11.0, -10.0], "HSE06-D3(BJ)": [-15.5, -13.4, -12.0], "ωB97M-V": [-15.8, -13.7, -12.3], "spread": [3.3, 2.7, 2.3]}, "log10_rate_per_site_per_second_if_it_were_the_only_reaction": {"r²SCAN+rVV10": [-10.2, -8.4, -7.2], "rev-vdW-DF2": [-10.9, -9.0, -7.7], "optB88-vdW": [-8.3, -6.9, -5.9], "HSE06-D3(BJ)": [-11.3, -9.3, -7.9], "ωB97M-V": [-11.6, -9.6, -8.2], "spread": [3.3, 2.7, 2.3]}}]}, "notes_on_the_results": {"doubts": ["D3's coefficients for Mo switch near these structures, by a step of about 0.13 eV for each such atom, so HSE06-D3(BJ)'s values are less sure."]}}, "on_the_layer_with_one_molecule_missing": {"doubts": ["Some of these results are doubtful; see the notes after them."], "the_layer_alone": {"room_above_the_roomiest_site_Å": 3.8, "gap_eV": {"r²SCAN+rVV10": 2.86, "HSE06-D3(BJ)": 3.88}, "band_edges_from_the_vacuum_eV": {"r²SCAN+rVV10": {"highest_filled": -5.27, "lowest_empty": -2.4}, "HSE06-D3(BJ)": {"highest_filled": -5.87, "lowest_empty": -1.99}}, "dipole_e_Å": 0.0}, "binding": {"value": {"quantity": "adsorption energy of the whole precursor, which is negative where it binds", "eV": {"r²SCAN+rVV10": -0.8, "HSE06-D3(BJ)": -0.71, "optB88-vdW": -1.06, "rev-vdW-DF2": -0.69, "ωB97M-V": -0.86}, "agreement": "The slab's 5 methods with dispersion agree on the sign, and span 0.37 eV, or 46% of r²SCAN+rVV10's value."}, "held_by": "no bond or hydrogen bond, going by distances", "shortest_distances_Å": {"its O to the face's H": 2.41}, "height_of_its_Mo_above_the_undisturbed_layer's_highest_heavy_atom_Å": 0.8, "bader_charge_of_the_bound_molecule_e": -0.03}, "reactions": [{"sort": "loss of its CO to the gas", "equation": "Mo(cht)(CO)₃ → Mo(cht)(CO)₂* + CO"}, {"sort": "an attack at a lone pair of the inhibitor's O", "equation": "[C₅H₇O₂]* + Mo(cht)(CO)₃ → [C₅H₇O₂]Mo(cht)(CO)₂* + CO", "outcome": "DFT converged a saddle. On the way in between the inhibitors, the potential found no hump that lay above both its own top of the reaction and a level 1.1 eV under the gas.", "doubts": ["Some of these results are doubtful; see the notes after them."], "values": [{"quantity": "energy of the saddle, from the layer and the gas apart", "eV": {"r²SCAN+rVV10": 0.73, "HSE06-D3(BJ)": 0.89, "optB88-vdW": 0.55, "rev-vdW-DF2": 0.83, "ωB97M-V": 0.86}, "agreement": "The slab's 5 methods with dispersion agree on the sign, and span 0.34 eV, or 47% of r²SCAN+rVV10's value."}, {"quantity": "barrier, from the bound precursor to the saddle", "eV": {"r²SCAN+rVV10": 1.53, "HSE06-D3(BJ)": 1.6, "optB88-vdW": 1.6, "rev-vdW-DF2": 1.53, "ωB97M-V": 1.72}, "agreement": "The slab's 5 methods with dispersion span 0.19 eV, or 12% of r²SCAN+rVV10's value."}, {"quantity": "reaction energy with all the products on the surface, from the layer and the gas apart", "eV": {"r²SCAN+rVV10": 0.3, "HSE06-D3(BJ)": 0.37, "optB88-vdW": 0.12, "rev-vdW-DF2": 0.41, "ωB97M-V": 0.18}, "agreement": "The slab's 5 methods with dispersion agree on the sign, and span 0.29 eV, or 97% of r²SCAN+rVV10's value."}, {"quantity": "reaction energy with its last product in the gas, from the layer and the gas apart", "eV": {"r²SCAN+rVV10": 0.48, "HSE06-D3(BJ)": 0.54, "optB88-vdW": 0.33, "rev-vdW-DF2": 0.55, "ωB97M-V": 0.35}, "agreement": "The slab's 5 methods with dispersion agree on the sign, and span 0.22 eV, or 46% of r²SCAN+rVV10's value."}], "states": [{"state": "the reaction's top", "energy_eV": 0.73, "lengths_Å": {"Mo139–O113": 2.15, "Mo139–C155": 2.57}, "height_of_its_Mo_above_the_undisturbed_layer's_highest_heavy_atom_Å": 1.8, "bonded_neighbours_Å": {"O113": "C112 1.25, Mo139 2.15", "Mo139": "C157 1.90, C159 1.91, C146 2.23, C145 2.27, C155 2.57, C144 2.60, C142 2.62, O113 2.15", "C155": "O156 1.14, Mo139 2.57"}, "bader_charges_e": {"O113": -1.23, "Mo139": 1.48, "C155": 1.08}, "gap_eV": {"r²SCAN+rVV10": 1.82, "HSE06-D3(BJ)": 2.45}, "dipole_e_Å": 0.12}, {"state": "the products on the surface", "energy_eV": 0.3, "lengths_Å": {"Mo139–O113": 2.13, "Mo139–C155": 3.75}, "height_of_its_Mo_above_the_undisturbed_layer's_highest_heavy_atom_Å": 1.7, "bonded_neighbours_Å": {"O113": "C112 1.25, Mo139 2.13", "Mo139": "8 C at 1.93 to 2.57, O113 2.13", "C155": "O156 1.13"}, "bader_charges_e": {"O113": -1.23, "Mo139": 1.46, "C155": 1.19}, "gap_eV": {"r²SCAN+rVV10": 2.04, "HSE06-D3(BJ)": 2.78}, "dipole_e_Å": 0.09}, {"state": "the surface without what leaves", "energy_eV": 0.48, "lengths_Å": {"Mo139–O113": 2.13}, "height_of_its_Mo_above_the_undisturbed_layer's_highest_heavy_atom_Å": 1.7, "bonded_neighbours_Å": {"O113": "C112 1.26, Mo139 2.13", "Mo139": "8 C at 1.93 to 2.58, O113 2.13"}, "bader_charges_e": {"O113": -1.22, "Mo139": 1.46}, "gap_eV": {"r²SCAN+rVV10": 2.03, "HSE06-D3(BJ)": 2.77}, "dipole_e_Å": 0.14}], "notes_on_the_results": {"doubts": ["Its saddle wasn't followed down to the reactants and the products."]}}], "not_searched": ["The clean face's reaction N–H* + Mo(cht)(CO)₃ → N–Mo(CO)₃(cht·H)* wasn't searched here."], "rates": {"celsius": [150, 250, 350], "gas_pressure_Pa": 10, "log10_collisions_with_a_site_per_second": [4.2, 4.1, 4.1], "the_whole_molecule": {"vibrations": "estimated", "entropy_of_adsorption_J_per_mol_K_at_250_C_and_1_bar": -192, "desorption": {"log10_prefactor_per_second_at_250_C": 17.9, "arrhenius_activation_energy_eV_at_250_C": {"r²SCAN+rVV10": 0.68, "rev-vdW-DF2": 0.58, "optB88-vdW": 0.94, "HSE06-D3(BJ)": 0.59, "ωB97M-V": 0.75}, "log10_rate_constant_per_second": {"r²SCAN+rVV10": [9.8, 11.3, 12.4], "rev-vdW-DF2": [11.0, 12.4, "at once"], "optB88-vdW": [6.7, 8.9, 10.3], "HSE06-D3(BJ)": [10.8, 12.2, 13.1], "ωB97M-V": [9.0, 10.8, 11.9], "spread": [4.3, 3.5, null]}}, "log10_share_of_sites_taken_if_it_did_not_react": {"r²SCAN+rVV10": [-5.6, -7.2, -8.3], "rev-vdW-DF2": [-6.8, -8.2, -9.1], "optB88-vdW": [-2.5, -4.7, -6.2], "HSE06-D3(BJ)": [-6.6, -8.1, -9.0], "ωB97M-V": [-4.8, -6.6, -7.8], "spread": [4.3, 3.5, 2.9]}}, "reactions": [{"equation": "Mo(cht)(CO)₃ → Mo(cht)(CO)₂* + CO"}, {"equation": "[C₅H₇O₂]* + Mo(cht)(CO)₃ → [C₅H₇O₂]Mo(cht)(CO)₂* + CO, where the inhibitor's group is in square brackets", "vibrations": "calculated and estimated", "over_its_transition_state_from_the_bound_molecule": {"log10_prefactor_per_second_at_250_C": 13.3, "arrhenius_activation_energy_eV_at_250_C": {"r²SCAN+rVV10": 1.49, "rev-vdW-DF2": 1.49, "optB88-vdW": 1.56, "HSE06-D3(BJ)": 1.56, "ωB97M-V": 1.68}, "log10_rate_constant_per_second": {"r²SCAN+rVV10": [-4.4, -1.0, 1.3], "rev-vdW-DF2": [-4.4, -1.0, 1.3], "optB88-vdW": [-5.3, -1.7, 0.7], "HSE06-D3(BJ)": [-5.3, -1.7, 0.7], "ωB97M-V": [-6.6, -2.8, -0.2], "spread": [2.2, 1.8, 1.5]}}, "log10_reverse_rate_constant_per_second": {"r²SCAN+rVV10": [8.3, 9.2, 9.9], "rev-vdW-DF2": [8.4, 9.3, 9.9], "optB88-vdW": [8.4, 9.3, 9.9], "HSE06-D3(BJ)": [7.2, 8.3, 9.1], "ωB97M-V": [5.4, 6.9, 7.9], "spread": [3.0, 2.4, 2.0]}, "desorption_of_its_by_product": "at once", "log10_chance_that_a_colliding_molecule_reacts_before_it_leaves": {"r²SCAN+rVV10": [-14.2, -12.4, -11.1], "rev-vdW-DF2": [-15.4, -13.4, -11.9], "optB88-vdW": [-12.0, -10.6, -9.6], "HSE06-D3(BJ)": [-16.1, -14.0, -12.4], "ωB97M-V": [-15.7, -13.6, -12.1], "spread": [4.1, 3.4, 2.8]}, "log10_rate_per_site_per_second_if_it_were_the_only_reaction": {"r²SCAN+rVV10": [-10.0, -8.2, -7.0], "rev-vdW-DF2": [-11.2, -9.2, -7.8], "optB88-vdW": [-7.8, -6.5, -5.5], "HSE06-D3(BJ)": [-11.9, -9.8, -8.3], "ωB97M-V": [-11.5, -9.4, -8.0], "spread": [4.1, 3.3, 2.8]}}]}, "notes_on_the_results": {"doubts": ["D3's coefficients for Mo switch near these structures, by a step of about 0.12 eV for each such atom, so HSE06-D3(BJ)'s values are less sure."]}}, "run_times": ["annealing of the layer with the learned potential PET-MAD and D3(BJ), 2 runs (138 to 149 atoms): 452 to 806 s each on 16 vCPUs (AMD EPYC).", "search for the precursor's poses on the layer with the learned potential PET-MAD and D3(BJ), 2 runs (160 to 171 atoms): 832 to 1,123 s each on 16 vCPUs (Intel Xeon).", "search for the precursor's reaction in the layer with the learned potential PET-MAD and D3(BJ), 5 runs (160 to 171 atoms): 1,889 to 3,781 s each on 16 vCPUs (AMD EPYC, Intel Xeon).", "r²SCAN+rVV10 relaxation of a molecule in the DFT code, with the learned potential PET-MAD choosing the steps (22 atoms): 38 s on 16 vCPUs (AMD EPYC).", "r²SCAN+rVV10 single point of a molecule in the DFT code, with a search for lower electronic states (22 atoms): 77 s on 16 vCPUs (AMD EPYC).", "r²SCAN+rVV10 relaxation, with the learned potential PET-MAD choosing the steps, 21 runs (138 to 171 atoms): 25 to 323 s each on 16 vCPUs (AMD EPYC, Intel Xeon).", "anneals by molecular dynamics, and relaxations with a learned potential, and not DFT, 5 runs (160 to 171 atoms): 52 to 228 s each on one shared H100.", "r²SCAN+rVV10 single point, with a search for lower electronic states, 13 runs (138 to 171 atoms): 85 to 310 s each on 16 vCPUs (AMD EPYC, Intel Xeon).", "r²SCAN+rVV10 held relaxation, with the learned potential PET-MAD choosing the steps, 4 runs (160 to 171 atoms): 85 to 253 s each on 16 vCPUs (AMD EPYC, Intel Xeon).", "r²SCAN+rVV10 search for a saddle in the DFT code, with the learned potential PET-MAD choosing the steps, 4 runs (160 to 171 atoms): 477 to 698 s each on 16 vCPUs (AMD EPYC, Intel Xeon).", "r²SCAN+rVV10 relaxation of a molecule in the DFT code, with the learned potential PET-MAD choosing the steps (2 atoms): 14 s on 8 vCPUs (AMD EPYC).", "r²SCAN+rVV10 single point of a molecule in the DFT code, with a search for lower electronic states (2 atoms): 18 s on 8 vCPUs (AMD EPYC).", "rev-vdW-DF2 single point, with a search for lower electronic states, 2 runs (138 to 149 atoms): 56 to 57 s each on 16 vCPUs (AMD EPYC, Intel Xeon).", "optB88-vdW single point, with a search for lower electronic states, 2 runs (138 to 149 atoms): 56 to 60 s each on 16 vCPUs (AMD EPYC, Intel Xeon).", "HSE06-D3(BJ) single point, with a search for lower electronic states, 2 runs (138 to 149 atoms): 16 to 21 s each on one H200.", "ωB97M-V single point, with a search for lower electronic states, 2 runs (138 to 149 atoms): 34 to 36 s each on one H200.", "rev-vdW-DF2 single point of a molecule in the DFT code, with a search for lower electronic states (22 atoms): 23 s on 16 vCPUs (AMD EPYC).", "optB88-vdW single point of a molecule in the DFT code, with a search for lower electronic states (22 atoms): 21 s on 16 vCPUs (AMD EPYC).", "HSE06-D3(BJ) single point of a molecule in the DFT code, with a search for lower electronic states (22 atoms): 9 s on one H200.", "ωB97M-V single point of a molecule in the DFT code, with a search for lower electronic states (22 atoms): 19 s on one H200.", "rev-vdW-DF2 single point of a molecule in the DFT code, with a search for lower electronic states (2 atoms): 12 s on 8 vCPUs (AMD EPYC).", "optB88-vdW single point of a molecule in the DFT code, with a search for lower electronic states (2 atoms): 10 s on 8 vCPUs (AMD EPYC).", "HSE06-D3(BJ) single point of a molecule in the DFT code, with a search for lower electronic states (2 atoms): 11 s on 8 vCPUs (AMD EPYC).", "ωB97M-V single point of a molecule in the DFT code, with a search for lower electronic states (2 atoms): 28 s on 8 vCPUs (AMD EPYC).", "rev-vdW-DF2 single points on 5 structures in the DFT code, with a search for lower electronic states (171 atoms): 412 s on 16 vCPUs (Intel Xeon).", "optB88-vdW single points on 5 structures in the DFT code, with a search for lower electronic states (171 atoms): 678 s on 16 vCPUs (Intel Xeon).", "HSE06-D3(BJ) single points on 5 structures in the DFT code, with a search for lower electronic states (171 atoms): 1,131 s on 16 vCPUs (AMD EPYC).", "ωB97M-V single points on 5 structures in the DFT code, with a search for lower electronic states (171 atoms): 10,709 s on 16 vCPUs (Intel Xeon).", "r²SCAN+rVV10 force constants by finite differences in the DFT code, 7 runs (22 to 171 atoms): 118 to 1,299 s each on 16 vCPUs (AMD EPYC, Intel Xeon).", "rev-vdW-DF2 single points on 6 structures in the DFT code, with a search for lower electronic states (160 atoms): 281 s on 16 vCPUs (AMD EPYC).", "optB88-vdW single points on 6 structures in the DFT code, with a search for lower electronic states (160 atoms): 242 s on 16 vCPUs (AMD EPYC).", "HSE06-D3(BJ) single points on 6 structures in the DFT code, with a search for lower electronic states (160 atoms): 3,483 s on 16 vCPUs (Intel Xeon).", "ωB97M-V single points on 6 structures in the DFT code, with a search for lower electronic states (160 atoms): 15,298 s on 16 vCPUs (Intel Xeon)."]}